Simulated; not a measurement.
{"material": "amorphous SiO₂/largely crystalline HfO₂ with an oxide layer of 75% Sc and 25% La", "family": "dipole layers between amorphous silica and largely crystalline hafnia", "design": {"dopant": "La", "codopant": "Sc", "share": 75}, "added_cations_1e14_per_cm2": {"La": 1.81, "Sc": 5.44}, "method": "Learned potentials made this structure. NEP89 quenched the two films, and PET-MAD relaxed them, and then, with every mass set to 25 u, melted the middle of the stack at 5000 K, held it at 3200 K for 4.5 ps, cooled it to 1400 K in 9 ps and then to 100 K, and relaxed it. r²SCAN at 500 eV (PAW, Γ point, dipole correction) then relaxed it for up to 12 steps, towards 0.12 eV/Å. Atoms tagged 0 stayed where the potentials put them, and those tagged 2 moved as one body. The undoped stacks' and crystalline oxides' values were calculated beforehand in the DFT code, with the same PAW files. A threshold shift is the vacuum step of a blank, which is the same stack with a layer of HfO₂, less this stack's.", "check_against_measurements": "This method missed its check: for six elements, differences between mean shifts were 0.32 V off, where 0.25 was allowed and predicting no change gives 0.44. That supports a large change's direction, and not its size. The other quantities are unchecked. Measured with Sc alone, in other stacks: −0.05 V for a whole film of its oxide, with fixed charge taken out (Adachi et al., ECS Transactions 11(4), 157, 2007).", "limits": "There is no silicon channel, gate metal or fixed charge, and the layer was put at the interface by hand. The potentials have no explicit long-range electrostatics. PET-MAD's energies favour large dipoles more than r²SCAN's do, so it probably exaggerates differences between layers. The slab's free faces can set its gap. The melt's height is fixed by an assumed volume for each oxide, which the added thickness mostly repeats.", "note": "This is one small glass. Its step scatters from glass to glass by 0.6 to 1.2 V, depending on the layer, so only the mean of many is a prediction. A state's shares are as the DFT code divides it among the atoms, and another division would give other shares.", "zero_of_the_shifts": "The blank only adds HfO₂ to HfO₂, which should shift nothing, yet its vacuum step lies 0.26 ± 0.05 V from that of the stack with no layer, for an unknown cause. So the zero of these shifts is unsure by about that much, and those from the blank were mostly more negative than the measured ones.", "threshold_shift_of_all_cells_V": {"mean": -0.344, "standard_error": 0.061, "cells": 128, "mean_from_the_stack_with_no_layer": -0.079}, "r2SCAN": {"vacuum_step_hafnia_less_silica_eV": -1.002, "slab_gap_eV": 4.347, "highest_filled_state_shares": {"O": 0.96, "Si": 0.0, "Hf": 0.04, "La": 0.0, "Sc": 0.0}, "lowest_empty_state_shares": {"O": 0.41, "Si": 0.0, "Hf": 0.56, "La": 0.01, "Sc": 0.02}, "threshold_shift_V": -0.426, "largest_force_left_eV_per_angstrom": 0.056, "dopants": {"La": {"effective_coordination_number": 4.6, "oxygen_bond_angstrom": 2.395, "share_of_its_oxygens_on_Si": 0.4, "share_of_its_oxygens_on_Hf": 0.5}, "Sc": {"effective_coordination_number": 4.64, "oxygen_bond_angstrom": 2.062, "share_of_its_oxygens_on_Si": 0.6, "share_of_its_oxygens_on_Hf": 0.32}}, "Si_O_Si_bridges": 39, "oxygens_on_one_Si": 18, "O_O_bonds": 0}, "structure_from_the_learned_potentials": {"cell_angstrom": [10.5, 10.5, 29.0], "elements": "O Si Si Si O O O Si O O O Si Si O Si O Si Si Si O Si O O Si O O O Si Si O O O O O Si O O Si O O Si O O O O Si O O Si O O O O Si O Si O O O Si Si O O Si O O O O O O O O O O O O O O O Hf O O O Hf O O O Hf O O Hf O Hf O O O O Hf O O O Hf O O Hf O O Hf Hf Hf O O O Hf O Hf O O O O O Hf Hf Hf Hf O O O Hf Hf O O Hf O O O Hf Hf Hf O Hf O O O La O O O O O Sc La O O O O Sc Sc Sc Sc O O Sc O", "tags": "00111100000110111001000110100110001110100111110011010100111110001101111012212111111212121221211121122221122121122121221212122111122212221121222111111111111111111111", "positions_angstrom": [[3.377, 3.662, 5.893], [4.443, 4.417, 6.877], [7.209, 6.631, 9.021], [6.933, 4.455, 11.115], [9.477, 8.922, 11.707], [0.963, 9.202, 16.111], [4.053, 10.207, 8.341], [3.452, 9.07, 7.338], [10.32, 10.194, 5.706], [0.429, 7.787, 6.99], [9.6, 4.135, 7.204], [3.038, 8.963, 12.182], [4.358, 0.24, 9.826], [0.727, 4.237, 5.249], [6.796, 3.23, 16.482], [3.804, 1.774, 9.905], [1.414, 6.713, 12.924], [1.226, 7.245, 8.338], [0.24, 4.218, 8.323], [1.85, 5.142, 12.548], [5.361, 7.169, 6.821], [0.87, 9.965, 8.161], [9.397, 2.346, 5.216], [9.527, 8.585, 10.112], [2.178, 7.64, 11.796], [4.699, 8.564, 6.434], [0.314, 1.416, 10.126], [9.644, 3.925, 5.617], [10.428, 0.563, 8.836], [1.93, 7.108, 14.421], [9.268, 9.982, 9.32], [4.219, 6.012, 6.754], [7.773, 5.666, 7.848], [6.551, 6.678, 5.829], [3.449, 4.642, 12.526], [6.065, 3.118, 10.242], [10.244, 3.826, 9.761], [0.819, 9.331, 6.661], [8.489, 8.981, 19.662], [2.749, 7.837, 8.176], [1.814, 3.294, 6.096], [8.294, 7.588, 9.687], [3.602, 3.457, 13.587], [8.462, 4.042, 11.361], [6.671, 7.39, 13.18], [5.133, 7.132, 13.563], [6.019, 4.172, 6.484], [0.948, 5.666, 8.434], [6.821, 1.59, 10.795], [5.972, 0.426, 10.065], [9.992, 1.498, 7.583], [8.365, 10.002, 14.017], [1.41, 1.772, 5.685], [4.352, 3.286, 9.837], [2.364, 9.515, 6.21], [7.235, 5.285, 6.339], [4.252, 6.033, 12.755], [10.296, 2.572, 12.207], [0.416, 7.854, 9.636], [9.693, 2.615, 10.691], [10.046, 8.427, 16.386], [4.112, 3.984, 8.401], [5.928, 7.349, 8.349], [10.37, 1.303, 6.002], [6.593, 5.697, 10.189], [10.285, 6.54, 12.79], [1.483, 3.366, 7.694], [6.734, 1.6, 12.376], [3.696, 9.755, 10.926], [0.086, 1.551, 15.25], [3.71, 4.175, 10.98], [8.346, 4.826, 5.222], [9.397, 7.689, 15.133], [3.375, 5.34, 21.967], [10.374, 0.09, 21.964], [4.459, 3.99, 19.607], [6.873, 7.868, 21.777], [3.364, 1.044, 18.042], [5.156, 6.566, 20.196], [3.425, 5.644, 19.594], [2.796, 0.601, 15.222], [1.49, 1.601, 20.152], [6.937, 6.613, 17.986], [10.374, 3.866, 23.353], [5.513, 0.845, 15.871], [8.623, 2.573, 23.724], [5.726, 3.481, 15.304], [1.624, 1.203, 22.246], [5.163, 1.358, 20.067], [5.123, 7.825, 23.732], [3.375, 3.865, 23.349], [10.046, 7.292, 17.652], [5.126, 1.202, 22.247], [7.125, 0.625, 18.223], [1.568, 6.657, 20.073], [8.721, 1.429, 20.144], [3.373, 2.614, 21.763], [9.18, 0.088, 18.69], [8.54, 3.833, 19.343], [1.628, 5.013, 23.783], [3.374, 0.087, 21.961], [8.624, 6.458, 22.264], [1.623, 2.572, 23.717], [8.677, 3.751, 14.15], [9.708, 3.239, 15.886], [8.624, 10.269, 23.78], [10.375, 5.342, 21.971], [8.696, 5.476, 18.171], [10.373, 9.122, 23.359], [6.835, 7.754, 19.689], [2.019, 9.849, 13.061], [5.124, 2.572, 23.719], [10.367, 2.618, 21.766], [5.029, 10.493, 17.646], [5.125, 5.012, 23.782], [10.446, 7.876, 19.673], [10.365, 7.869, 21.778], [8.621, 7.826, 23.739], [3.673, 6.244, 17.722], [6.873, 2.616, 21.764], [6.118, 3.031, 17.894], [8.624, 1.206, 22.249], [6.92, 2.305, 19.562], [5.126, 6.454, 22.26], [6.876, 3.865, 23.352], [0.418, 9.621, 18.993], [1.9, 3.99, 19.315], [5.497, 8.831, 18.75], [5.236, 7.459, 16.958], [3.374, 9.121, 23.356], [6.876, 5.341, 21.969], [1.625, 10.268, 23.778], [0.099, 3.019, 19.522], [5.123, 10.268, 23.778], [1.621, 7.826, 23.731], [8.626, 5.014, 23.784], [7.458, 10.47, 15.703], [3.322, 2.376, 19.613], [6.874, 9.12, 23.358], [2.516, 3.0, 16.38], [1.624, 6.455, 22.261], [6.875, 0.088, 21.964], [3.372, 7.866, 21.775], [8.744, 6.511, 20.014], [10.449, 0.426, 13.201], [9.069, 9.723, 16.815], [6.478, 8.919, 16.294], [10.322, 1.813, 17.918], [7.841, 2.057, 15.907], [0.466, 4.385, 14.83], [2.698, 9.078, 15.062], [1.981, 5.245, 16.251], [3.896, 8.998, 16.7], [4.936, 6.765, 15.138], [7.922, 4.415, 16.61], [8.326, 1.781, 10.257], [6.902, 3.113, 13.666], [1.584, 1.111, 16.67], [10.124, 4.47, 13.004], [3.922, 2.275, 15.172], [6.187, 4.461, 12.503], [4.21, 8.545, 13.297], [8.579, 7.978, 13.34], [10.395, 4.474, 17.52]]}, "structure_after_r2SCAN": {"cell_angstrom": [10.5, 10.5, 29.0], "elements": "O Si Si Si O O O Si O O O Si Si O Si O Si Si Si O Si O O Si O O O Si Si O O O O O Si O O Si O O Si O O O O Si O O Si O O O O Si O Si O O O Si Si O O Si O O O O O O O O O O O O O O O Hf O O O Hf O O O Hf O O Hf O Hf O O O O Hf O O O Hf O O Hf O O Hf Hf Hf O O O Hf O Hf O O O O O Hf Hf Hf Hf O O O Hf Hf O O Hf O O O Hf Hf Hf O Hf O O O La O O O O O Sc La O O O O Sc Sc Sc Sc O O Sc O", "tags": "00111100000110111001000110100110001110100111110011010100111110001101111012212111111212121221211121122221122121122121221212122111122212221121222111111111111111111111", "positions_angstrom": [[3.377, 3.662, 5.893], [4.443, 4.417, 6.877], [7.199, 6.622, 9.021], [6.876, 4.433, 11.085], [9.435, 8.948, 11.692], [0.769, 9.258, 16.075], [4.053, 10.207, 8.341], [3.452, 9.07, 7.338], [10.32, 10.194, 5.706], [0.429, 7.787, 6.99], [9.6, 4.135, 7.204], [2.913, 8.963, 12.165], [4.279, 0.238, 9.841], [0.727, 4.237, 5.249], [6.57, 3.32, 16.485], [3.735, 1.777, 9.906], [1.301, 6.709, 12.922], [1.226, 7.245, 8.338], [0.24, 4.218, 8.323], [1.76, 5.136, 12.574], [5.361, 7.169, 6.821], [0.87, 9.965, 8.161], [9.397, 2.346, 5.216], [9.505, 8.588, 10.101], [2.072, 7.626, 11.792], [4.699, 8.564, 6.434], [0.237, 1.411, 10.148], [9.644, 3.925, 5.617], [10.428, 0.563, 8.836], [1.789, 7.131, 14.421], [9.256, 9.969, 9.276], [4.219, 6.012, 6.754], [7.773, 5.666, 7.848], [6.551, 6.678, 5.829], [3.355, 4.643, 12.502], [5.993, 3.094, 10.256], [10.221, 3.799, 9.743], [0.819, 9.331, 6.661], [8.304, 9.084, 19.651], [2.749, 7.837, 8.176], [1.814, 3.294, 6.096], [8.276, 7.574, 9.705], [3.538, 3.396, 13.483], [8.41, 4.012, 11.271], [6.55, 7.423, 13.135], [5.019, 7.162, 13.546], [6.019, 4.172, 6.484], [0.948, 5.666, 8.434], [6.731, 1.568, 10.848], [5.881, 0.395, 10.14], [9.992, 1.498, 7.583], [8.215, 10.028, 13.994], [1.41, 1.772, 5.685], [4.29, 3.287, 9.841], [2.364, 9.515, 6.21], [7.235, 5.285, 6.339], [4.163, 6.02, 12.771], [10.21, 2.599, 12.207], [0.395, 7.854, 9.627], [9.593, 2.633, 10.689], [9.85, 8.499, 16.36], [4.112, 3.984, 8.401], [5.928, 7.349, 8.349], [10.37, 1.303, 6.002], [6.557, 5.674, 10.158], [10.178, 6.54, 12.77], [1.483, 3.366, 7.694], [6.606, 1.62, 12.425], [3.544, 9.764, 10.901], [-0.133, 1.604, 15.251], [3.634, 4.215, 10.944], [8.346, 4.826, 5.222], [9.228, 7.725, 15.116], [3.18, 5.46, 21.948], [10.179, 0.208, 21.945], [4.276, 4.107, 19.622], [6.679, 7.987, 21.758], [3.187, 1.16, 18.002], [4.962, 6.688, 20.177], [3.242, 5.759, 19.583], [2.573, 0.654, 15.206], [1.3, 1.717, 20.121], [6.748, 6.707, 17.967], [10.18, 3.986, 23.334], [5.306, 0.932, 15.836], [8.428, 2.692, 23.705], [5.496, 3.596, 15.323], [1.43, 1.322, 22.228], [4.968, 1.47, 20.056], [4.929, 7.944, 23.714], [3.18, 3.984, 23.331], [9.859, 7.381, 17.635], [4.931, 1.321, 22.228], [6.95, 0.732, 18.185], [1.374, 6.769, 20.054], [8.543, 1.524, 20.124], [3.178, 2.733, 21.744], [8.977, 0.18, 18.664], [8.335, 3.929, 19.336], [1.433, 5.132, 23.765], [3.18, 0.206, 21.942], [8.43, 6.578, 22.245], [1.429, 2.692, 23.699], [8.496, 3.775, 14.11], [9.494, 3.294, 15.882], [8.43, 10.388, 23.762], [10.18, 5.462, 21.952], [8.488, 5.568, 18.159], [10.179, 9.241, 23.34], [6.651, 7.848, 19.672], [1.896, 9.845, 13.05], [4.93, 2.69, 23.7], [10.172, 2.737, 21.747], [4.842, 10.584, 17.617], [4.93, 5.131, 23.764], [10.256, 7.987, 19.657], [10.171, 7.988, 21.759], [8.427, 7.945, 23.72], [3.49, 6.332, 17.703], [6.678, 2.735, 21.745], [5.902, 3.108, 17.899], [8.429, 1.325, 22.23], [6.733, 2.4, 19.551], [4.932, 6.573, 22.242], [6.681, 3.984, 23.333], [0.227, 9.72, 18.953], [1.711, 4.102, 19.256], [5.344, 8.938, 18.722], [5.058, 7.54, 16.945], [3.18, 9.24, 23.337], [6.682, 5.46, 21.95], [1.431, 10.387, 23.759], [-0.091, 3.116, 19.494], [4.929, 10.387, 23.76], [1.427, 7.945, 23.712], [8.432, 5.133, 23.766], [7.276, 10.539, 15.654], [3.141, 2.49, 19.589], [6.68, 9.239, 23.34], [2.295, 3.07, 16.33], [1.43, 6.574, 22.242], [6.681, 0.207, 21.945], [3.177, 7.985, 21.757], [8.553, 6.609, 19.996], [10.335, 0.471, 13.198], [8.872, 9.793, 16.784], [6.278, 9.021, 16.255], [10.116, 1.909, 17.889], [7.598, 2.145, 15.868], [0.265, 4.432, 14.843], [2.519, 9.123, 15.056], [1.737, 5.319, 16.317], [3.712, 9.079, 16.694], [4.83, 6.847, 15.128], [7.715, 4.485, 16.609], [8.243, 1.72, 10.321], [6.693, 3.142, 13.716], [1.378, 1.178, 16.667], [9.978, 4.487, 13.007], [3.725, 2.312, 15.16], [6.157, 4.496, 12.478], [4.095, 8.56, 13.261], [8.446, 8.034, 13.308], [10.179, 4.553, 17.517]]}, "run_times": ["melt and quench of 2 cells with the learned potential PET-MAD, 64 runs (164 atoms): 1,986 to 5,424 s each on 4 vCPUs (AMD EPYC, Intel Xeon).", "r²SCAN relaxation, 128 runs (164 atoms): 110 to 802 s each on 16 vCPUs (AMD EPYC, Intel Xeon).", "HSE06 single point, 4 runs (164 atoms): 373 to 626 s each on 16 vCPUs (AMD EPYC, Intel Xeon)."]}